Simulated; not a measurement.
{"formula": "CaRh2O4", "space_group": "Pnma", "property": "refractive index and optical absorption", "method": {"name": "r²SCAN by independent particles, moved to HSE06's gap, without excitons, local fields, phonons or spin–orbit coupling", "program": "dft"}, "notes": ["If this gap lies between the filled and the empty d levels of Rh, excitations within that shell can absorb light far below it.", "The onsets share the error of HSE06's gap. In our tests on 13 compounds of Ru, Rh or Os without moments, to which it gave under 2.3 eV, HSE06's gap was always wider than the measured one, by 0.35 eV on average.", "The remaining notes are on the crystal's structure and ground state.", "In our tests on compounds of Rh, Ir, Pd, Pt or Au with oxygen or a halogen, the gap in r²SCAN was typically 30 to 50% narrower than HSE06's, which may itself be too wide."], "caution": "Some of these results are doubtful; see the notes after them.", "structure": {"cell": {"a": 9.027, "b": 3.116, "c": 10.775}, "sites": [["Ca", "4c", 0.2348, 0.25, 0.161], ["Rh", "4c", 0.0529, 0.25, 0.3838], ["Rh", "4c", 0.0911, 0.25, 0.9019], ["O", "4c", 0.0878, 0.25, 0.5733], ["O", "4c", 0.307, 0.25, 0.8323], ["O", "4c", 0.3818, 0.25, 0.5275], ["O", "4c", 0.4597, 0.25, 0.2888]], "relaxed_in": "r²SCAN", "starting_structure": "a measured one from the Crystallography Open Database"}, "values": {"refractive_index_at_long_wavelengths": 2.56, "electronic_permittivity": 6.58, "refractive_index_at_589_nm": 2.72, "refractive_index_at_589_nm_by_polarisation": {"along a": 2.7, "along b": 2.74, "along c": 2.72}, "birefringence_at_long_wavelengths": 0.045, "birefringence_at_589_nm": 0.033, "abbe_number": 12, "onset_of_direct_absorption_at_1_per_μm_eV": 3.1, "onset_above_band_gap_eV": 0.35, "onset_of_direct_absorption_at_10_per_μm_eV": 3.28, "direct_absorption_at_589_nm_per_μm": 0, "efficiency_of_an_ideal_solar_cell_0.5_μm_thick_by_direct_absorption_percent": 4.1}, "ground_state": {"method": "r²SCAN", "program": "dft", "energy_above_hull_meV_per_atom": 0, "magnetic_order": "none"}, "notes_on_the_results": {"notes": ["The shift to HSE06's gap, of 1.54 eV, is probably set by d or f levels. It would then be false for the other transitions, and this spectrum far from the real one.", "Every transition is moved up by 1.54 eV, which makes the least direct gap 2.77 eV, as in HSE06. That is also its band gap, to within 0.02 eV.", "The transition across r²SCAN's least direct gap, at Γ, is forbidden or nearly so: its Kane energy 2|p|²/m is under 0.01 eV. The first transition at that point whose mean Kane energy is 1 eV or more lies 2.29 eV higher.", "Direct absorption that is under 1 per μm, but can still matter in a thick piece, begins at the least direct gap of 2.77 eV.", "Some polarisation reaches 1 per μm at 3.01 eV, and at 3.11 eV all of them do, a spread of 0.11 eV. By axis, it is first reached at 3.08 eV along a, 3.11 eV along b and 3.01 eV along c.", "Up to 10 eV, the mean ε₂, smoothed, has peaks of 7.2 at 4.2 eV, 7.2 at 4.9 eV, 9.2 at 7.3 eV and 9.3 at 7.9 eV.", "Sunlight (AM1.5G) offers 3.5 mA/cm² above the band gap of 2.75 eV, of which a film 500 nm thick on a mirror, with no reflection at its front, absorbs 1.8. With only the radiative loss of a perfect absorber with that gap, a film's efficiency would be 4.1%. That is as uncertain as the absorption near the edge.", "The shift exceeds the gap that it corrects, so the strength of the absorption near the edge is uncertain."], "on_the_method": {"known_error": "In our test on pyrite, in which so large a shift was set by d levels, this method put the edge of absorption over 1 eV too high."}}, "run_times": {"this_property": ["HSE06 single point with band energies (28 atoms, 81 k-points, bands at 3 k-points): 91 s on 16 vCPUs (AMD EPYC).", "r²SCAN single point with independent-particle optics, 2 runs (28 atoms, 81 k-points): 37 s (1 k-point for the optics, 95 empty bands) and 7.5 min (132 empty bands) on 4 vCPUs (AMD EPYC).", "Together these used 57 vCPU-minutes."]}}